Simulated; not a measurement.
{"material": "amorphous SiO₂/largely crystalline HfO₂ with an oxide layer of 75% Ba and 25% Yb", "family": "dipole layers between amorphous silica and largely crystalline hafnia", "design": {"dopant": "Yb", "codopant": "Ba", "share": 75}, "added_cations_1e14_per_cm2": {"Ba": 5.44, "Yb": 1.81}, "method": "Learned potentials made this structure. NEP89 quenched the two films, and PET-MAD relaxed them, and then, with every mass set to 25 u, melted the middle of the stack at 5000 K, held it at 3200 K for 4.5 ps, cooled it to 1400 K in 9 ps and then to 100 K, and relaxed it. r²SCAN in VASP at 420 eV (PAW, Γ point, dipole correction) then relaxed it for up to 12 steps, towards 0.12 eV/Å. Atoms tagged 0 stayed where the potentials put them, and those tagged 2 moved as one body. A threshold shift is the vacuum step of a blank, which is the same stack with a layer of HfO₂, less this stack's. The learned potential is poor for open 4f shells, so it melted Lu in place of Yb, and only the DFT relaxation tells the two apart. There Yb is trivalent, with its 4f electrons held in the core, so their levels are left out of the gap. Our DFT code has no PAW file of Eu, Gd or Yb with 4f in the core, so VASP calculated these cells. The undoped ones are our DFT code's.", "check_against_measurements": "This method missed its check: for six elements, differences between mean shifts were 0.32 V off, where 0.25 was allowed and predicting no change gives 0.44. That supports a large change's direction, and not its size. The other quantities are unchecked. No measured shift was compared for Ba. No measured shift was compared for Yb.", "limits": "There is no silicon channel, gate metal or fixed charge, and the layer was put at the interface by hand. The potentials have no explicit long-range electrostatics. PET-MAD's energies favour large dipoles more than r²SCAN's do, so it probably exaggerates differences between layers. The slab's free faces can set its gap. The melt's height is fixed by an assumed volume for each oxide, which the added thickness mostly repeats.", "note": "This is one small glass. Its step scatters from glass to glass by 0.6 to 1.2 V, depending on the layer, so only the mean of many is a prediction. A state's shares are of its weight inside VASP's PAW spheres, and another division would give other shares.", "zero_of_the_shifts": "The blank only adds HfO₂ to HfO₂, which should shift nothing, yet its vacuum step lies 0.26 ± 0.05 V from that of the stack with no layer, for an unknown cause. So the zero of these shifts is unsure by about that much, and those from the blank were mostly more negative than the measured ones.", "threshold_shift_of_all_cells_V": {"mean": -1.179, "standard_error": 0.086, "cells": 127, "mean_from_the_stack_with_no_layer": -0.911}, "r2SCAN": {"vacuum_step_hafnia_less_silica_eV": 0.432, "slab_gap_eV": 3.714, "highest_filled_state_shares": {"O": 0.89, "Si": 0.0, "Hf": 0.03, "Ba": 0.02, "Yb": 0.06}, "lowest_empty_state_shares": {"O": 0.58, "Si": 0.39, "Hf": 0.0, "Ba": 0.03, "Yb": 0.0}, "threshold_shift_V": -1.487, "largest_force_left_eV_per_angstrom": 0.311, "dopants": {"Ba": {"effective_coordination_number": 5.06, "oxygen_bond_angstrom": 2.65, "share_of_its_oxygens_on_Si": 0.48, "share_of_its_oxygens_on_Hf": 0.59}, "Yb": {"effective_coordination_number": 4.59, "oxygen_bond_angstrom": 2.163, "share_of_its_oxygens_on_Si": 0.1, "share_of_its_oxygens_on_Hf": 0.9}}, "Si_O_Si_bridges": 45, "oxygens_on_one_Si": 6, "O_O_bonds": 0}, "structure_from_the_learned_potentials": {"cell_angstrom": [10.5, 10.5, 29.0], "elements": "O Si O O O Si Si Si Si O O Si O O Si O O Si O O O Si O O O O O Si Si Si O O O O O Si O Si O Si O O O Si Si O O O Si Si O O Si O Si O O O O O O Si O O Si O O O O O O Si Hf O O Hf O Hf O Hf O O Hf O Hf O O O O O Hf Hf Hf O O Hf O O O Hf O Hf O Hf O O O O Hf Hf Hf Hf O Hf O O O Hf O O O O O Hf O Hf O O O O Hf O O O O Hf O O O O O Hf O O Ba Yb O Ba O Yb O Ba Ba O O Ba O Ba O O O", "tags": "00010110100001111010110111100011010001011100000110011110100001100101011122221121112222111111222122112222111122111222211221212211111221112122221111111111111111111", "positions_angstrom": [[9.705, 2.914, 5.1], [5.353, 4.503, 6.511], [2.316, 9.972, 5.625], [6.162, 3.532, 10.392], [0.91, 6.389, 7.441], [9.088, 9.403, 10.671], [4.031, 1.384, 13.396], [0.956, 6.766, 5.842], [2.373, 7.58, 11.13], [6.154, 0.969, 7.707], [7.594, 1.298, 5.538], [10.492, 2.656, 8.251], [0.578, 3.699, 7.155], [5.597, 8.203, 8.766], [4.811, 2.67, 10.78], [1.416, 7.273, 9.807], [1.665, 10.293, 10.418], [9.18, 1.547, 5.877], [5.263, 10.275, 10.039], [6.654, 5.392, 6.132], [1.134, 3.86, 11.611], [1.691, 10.175, 12.056], [1.204, 1.643, 8.629], [0.353, 10.401, 12.976], [8.425, 10.385, 11.82], [4.66, 0.203, 14.271], [9.1, 4.528, 11.913], [7.882, 5.614, 7.137], [3.874, 9.891, 6.162], [2.011, 6.292, 8.627], [9.992, 8.33, 11.377], [6.628, 6.129, 9.866], [5.508, 2.968, 5.994], [2.551, 6.082, 11.766], [10.183, 0.298, 5.527], [0.75, 9.684, 6.09], [4.953, 0.424, 5.459], [6.992, 7.54, 9.067], [9.308, 1.839, 7.476], [2.395, 4.628, 11.006], [9.762, 10.47, 9.636], [3.726, 3.798, 11.187], [0.666, 5.363, 5.018], [6.073, 1.426, 6.141], [3.725, 6.947, 6.324], [9.153, 5.271, 6.293], [5.13, 4.514, 8.132], [2.141, 4.882, 9.397], [10.066, 3.432, 11.327], [10.303, 4.247, 5.834], [4.221, 5.457, 5.867], [9.979, 3.332, 9.654], [0.778, 0.114, 9.081], [5.913, 8.15, 11.509], [6.325, 4.639, 9.25], [3.804, 10.355, 7.726], [9.884, 2.02, 12.038], [2.442, 7.147, 5.388], [4.506, 8.368, 6.087], [0.769, 9.697, 7.724], [0.193, 8.203, 5.625], [5.1, 8.686, 10.297], [3.591, 8.193, 10.333], [7.91, 7.113, 7.788], [4.909, 0.551, 8.676], [2.066, 8.6, 12.346], [7.689, 4.542, 8.358], [4.35, 1.922, 9.413], [3.37, 6.848, 7.92], [2.705, 0.783, 12.617], [7.993, 8.55, 9.807], [9.426, 0.713, 12.831], [0.927, 6.442, 23.543], [0.918, 2.44, 21.975], [0.926, 4.965, 22.159], [4.424, 1.188, 23.555], [2.814, 4.224, 16.496], [9.417, 10.269, 18.638], [2.676, 5.291, 23.975], [1.028, 2.183, 19.957], [5.532, 4.991, 16.528], [6.58, 10.132, 16.167], [6.174, 3.851, 22.449], [6.176, 0.04, 23.982], [0.923, 1.185, 23.555], [7.922, 10.218, 22.161], [2.495, 0.989, 19.674], [2.694, 3.596, 20.29], [2.659, 8.439, 20.207], [7.22, 6.572, 17.918], [4.663, 3.077, 16.19], [2.716, 4.607, 18.462], [7.925, 6.441, 23.546], [4.421, 7.689, 21.968], [0.924, 10.22, 22.154], [6.87, 8.165, 16.69], [2.673, 2.482, 23.929], [7.92, 2.441, 21.969], [7.954, 4.049, 18.404], [8.05, 2.583, 19.831], [6.177, 7.731, 23.923], [7.924, 1.19, 23.553], [4.426, 10.216, 22.166], [2.674, 3.85, 22.453], [9.747, 3.731, 20.291], [7.668, 1.195, 18.49], [4.059, 6.086, 18.695], [6.175, 8.931, 20.372], [6.174, 9.103, 22.451], [9.674, 9.106, 22.439], [4.369, 9.907, 16.246], [9.909, 4.851, 18.404], [9.894, 4.687, 16.445], [4.425, 6.436, 23.55], [2.668, 7.734, 23.92], [9.667, 2.486, 23.931], [7.92, 7.691, 21.96], [0.759, 7.756, 19.692], [4.206, 1.268, 17.021], [9.676, 5.296, 23.973], [4.424, 4.965, 22.16], [9.487, 6.498, 19.546], [9.675, 7.736, 23.91], [4.554, 7.835, 19.713], [4.421, 2.437, 21.97], [2.673, 9.102, 22.445], [0.432, 8.949, 18.173], [0.924, 3.348, 18.295], [1.264, 6.035, 18.614], [7.981, 8.95, 18.276], [7.768, 7.59, 19.804], [9.676, 0.042, 23.971], [6.175, 5.29, 23.974], [9.6, 8.92, 20.363], [9.785, 1.191, 19.992], [6.03, 5.003, 18.573], [2.67, 0.039, 23.974], [6.133, 6.358, 20.124], [7.924, 4.968, 22.158], [0.927, 7.69, 21.957], [6.172, 2.482, 23.924], [9.673, 3.853, 22.454], [6.211, 3.407, 20.267], [2.65, 9.078, 15.841], [9.511, 6.231, 10.22], [7.775, 1.255, 16.277], [5.323, 8.037, 15.38], [0.13, 9.02, 15.54], [8.783, 0.87, 14.267], [4.313, 1.985, 19.798], [9.848, 0.672, 16.882], [0.935, 2.668, 15.731], [7.814, 5.08, 15.115], [4.535, 3.474, 18.327], [3.656, 2.628, 14.373], [6.693, 9.286, 13.508], [4.864, 8.722, 17.928], [3.432, 6.623, 15.588], [5.033, 1.812, 12.134], [6.526, 2.75, 15.573], [8.218, 7.764, 15.341]]}, "structure_after_r2SCAN": {"cell_angstrom": [10.5, 10.5, 29.0], "elements": "O Si O O O Si Si Si Si O O Si O O Si O O Si O O O Si O O O O O Si Si Si O O O O O Si O Si O Si O O O Si Si O O O Si Si O O Si O Si O O O O O O Si O O Si O O O O O O Si Hf O O Hf O Hf O Hf O O Hf O Hf O O O O O Hf Hf Hf O O Hf O O O Hf O Hf O Hf O O O O Hf Hf Hf Hf O Hf O O O Hf O O O O O Hf O Hf O O O O Hf O O O O Hf O O O O O Hf O O Ba Yb O Ba O Yb O Ba Ba O O Ba O Ba O O O", "tags": "00010110100001111010110111100011010001011100000110011110100001100101011122221121112222111111222122112222111122111222211221212211111221112122221111111111111111111", "positions_angstrom": [[9.705, 2.914, 5.1], [5.353, 4.503, 6.511], [2.316, 9.972, 5.625], [6.144, 3.528, 10.391], [0.91, 6.389, 7.441], [9.026, 9.469, 10.614], [4.144, 1.162, 13.331], [0.956, 6.766, 5.842], [2.394, 7.537, 11.143], [6.154, 0.969, 7.707], [7.594, 1.298, 5.538], [10.492, 2.656, 8.251], [0.578, 3.699, 7.155], [5.56, 8.171, 8.717], [4.815, 2.631, 10.779], [1.428, 7.251, 9.824], [1.648, 10.244, 10.394], [9.18, 1.547, 5.877], [5.285, 10.254, 10.011], [6.654, 5.392, 6.132], [1.088, 3.948, 11.581], [1.68, 10.106, 12.032], [1.204, 1.643, 8.629], [0.348, 10.407, 12.92], [8.393, 10.464, 11.757], [4.825, -0.051, 14.116], [9.034, 4.512, 11.879], [7.882, 5.614, 7.137], [3.874, 9.891, 6.162], [2.011, 6.292, 8.627], [9.88, 8.366, 11.35], [6.635, 6.124, 9.847], [5.508, 2.968, 5.994], [2.656, 6.045, 11.731], [10.183, 0.298, 5.527], [0.75, 9.684, 6.09], [4.953, 0.424, 5.459], [6.975, 7.556, 9.066], [9.308, 1.839, 7.476], [2.412, 4.605, 10.98], [9.752, 10.517, 9.601], [3.693, 3.712, 11.199], [0.666, 5.363, 5.018], [6.073, 1.426, 6.141], [3.725, 6.947, 6.324], [9.153, 5.271, 6.293], [5.13, 4.514, 8.132], [2.179, 4.871, 9.368], [10.044, 3.448, 11.3], [10.303, 4.247, 5.834], [4.221, 5.457, 5.867], [9.974, 3.356, 9.628], [0.777, 0.116, 9.076], [5.988, 8.086, 11.386], [6.328, 4.634, 9.254], [3.804, 10.355, 7.726], [9.938, 2.028, 11.988], [2.442, 7.147, 5.388], [4.506, 8.368, 6.087], [0.769, 9.697, 7.724], [0.193, 8.203, 5.625], [5.103, 8.672, 10.256], [3.583, 8.247, 10.385], [7.91, 7.113, 7.788], [4.909, 0.551, 8.676], [1.955, 8.513, 12.338], [7.689, 4.542, 8.358], [4.345, 1.914, 9.395], [3.37, 6.848, 7.92], [2.798, 0.608, 12.558], [7.969, 8.647, 9.691], [9.427, 0.737, 12.782], [1.051, 6.077, 23.363], [1.043, 2.075, 21.795], [1.051, 4.6, 21.98], [4.549, 0.823, 23.376], [2.924, 3.92, 16.405], [9.523, 9.916, 18.496], [2.801, 4.927, 23.796], [1.15, 1.848, 19.794], [5.628, 4.699, 16.43], [6.729, 9.829, 16.05], [6.299, 3.486, 22.269], [6.301, -0.325, 23.802], [1.048, 0.82, 23.375], [8.047, 9.854, 21.981], [2.61, 0.666, 19.471], [2.801, 3.237, 20.142], [2.78, 8.089, 20.036], [7.331, 6.238, 17.757], [4.752, 2.804, 16.111], [2.817, 4.267, 18.365], [8.05, 6.076, 23.366], [4.546, 7.324, 21.788], [1.049, 9.855, 21.974], [6.988, 7.842, 16.56], [2.798, 2.117, 23.75], [8.044, 2.077, 21.79], [8.076, 3.686, 18.23], [8.182, 2.25, 19.687], [6.302, 7.366, 23.743], [8.049, 0.825, 23.374], [4.55, 9.851, 21.987], [2.799, 3.485, 22.274], [9.871, 3.394, 20.122], [7.756, 0.831, 18.412], [4.169, 5.751, 18.579], [6.288, 8.584, 20.193], [6.299, 8.738, 22.271], [9.798, 8.741, 22.26], [4.535, 9.659, 16.099], [10.026, 4.529, 18.262], [10.006, 4.386, 16.306], [4.55, 6.071, 23.371], [2.793, 7.369, 23.741], [9.792, 2.121, 23.752], [8.045, 7.326, 21.781], [0.875, 7.419, 19.537], [4.402, 0.978, 16.935], [9.8, 4.932, 23.794], [4.549, 4.6, 21.98], [9.605, 6.171, 19.377], [9.8, 7.372, 23.731], [4.672, 7.49, 19.569], [4.546, 2.073, 21.79], [2.798, 8.737, 22.266], [0.534, 8.593, 18.009], [1.036, 3.043, 18.148], [1.391, 5.708, 18.482], [8.087, 8.611, 18.127], [7.892, 7.256, 19.645], [9.801, -0.323, 23.791], [6.3, 4.925, 23.794], [9.718, 8.579, 20.191], [9.92, 0.86, 19.806], [6.16, 4.672, 18.458], [2.795, -0.325, 23.794], [6.268, 6.022, 19.968], [8.049, 4.604, 21.978], [1.052, 7.326, 21.777], [6.296, 2.118, 23.745], [9.798, 3.488, 22.275], [6.346, 3.082, 20.105], [2.788, 8.937, 15.674], [9.488, 6.259, 10.244], [7.846, 1.024, 16.232], [5.467, 7.766, 15.213], [0.278, 8.738, 15.413], [8.815, 0.904, 14.217], [4.445, 1.62, 19.617], [9.922, 0.334, 16.747], [1.042, 2.36, 15.616], [7.876, 4.765, 14.999], [4.643, 3.181, 18.215], [3.723, 2.355, 14.335], [6.908, 9.005, 13.472], [4.946, 8.345, 17.733], [3.549, 6.442, 15.857], [5.086, 1.727, 12.08], [6.582, 2.47, 15.454], [8.341, 7.482, 15.202]]}, "run_times": ["melt and quench of 2 cells with the learned potential PET-MAD, 64 runs (161 atoms): 2,278 to 5,481 s each on 4 vCPUs (AMD EPYC, Intel Xeon).", "r²SCAN relaxation in VASP, 127 runs (161 atoms): 1,347 to 9,140 s each on 16 vCPUs (AMD EPYC, Intel Xeon).", "HSE06 single point in VASP, 4 runs (161 atoms): 1,898 to 2,344 s each on 16 vCPUs (AMD EPYC)."]}